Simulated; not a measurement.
{"formula": "BeSiN2", "space_group": "Pna2_1", "property": "the elastic constants, and the bulk, shear and Young's moduli", "method": {"name": "small strains, starting from the crystal as relaxed in MS2", "program": "VASP 6.6.1", "run_in": "MS2", "as_run": ["VASP strained the relaxed crystal, in MS2."], "in_general": "The cell is strained slightly along each independent direction, its atoms are relaxed, and the elastic constants are read from the stresses, in the ground state's own method and magnetic order. The moduli are Hill's means for a dense polycrystal at 0 K. They say how a perfect crystal gives at first, and nothing of when it yields or breaks. Our DFT code, VASP or ABINIT gives the forces and stresses, and our own scripts fit the constants to them. Outside our DFT code they also relax the atoms, and they correct VASP's stress for its cutoff."}, "notes": ["VASP strained the relaxed crystal, in MS2."], "values": {"bulk_modulus_in_GPa": 237, "shear_modulus_in_GPa": 185, "Young's_modulus_in_GPa": 441}, "structure": {"cell": {"a": 4.961, "b": 5.729, "c": 4.667}, "sites": [["Be", "4a", 0.0831, 0.1252, 0], ["Si", "4a", 0.0854, 0.6251, -0.0006], ["N", "4a", 0.084, 0.1275, 0.3785], ["N", "4a", 0.0794, 0.6227, 0.3743]], "relaxed_in": "MS2", "starting_structure": "a measured one from the Crystallography Open Database"}, "notes_on_the_results": {"notes": ["Elastic constants in GPa (atoms relaxed under strains of about 1%, x along a and y in the plane of a and b): C₁₁ = 526, C₁₂ = 126, C₁₃ = 82.2, C₂₂ = 487, C₂₃ = 80.4, C₃₃ = 544, C₄₄ = 164, C₅₅ = 156, C₆₆ = 192.", "A polycrystal, by Hill's mean: bulk modulus 237 GPa, shear modulus 185 GPa, Young's modulus 441 GPa, Poisson's ratio 0.19."]}, "run_times": {"this_calculation": ["The learned potential PET-OMat, finite-difference Hessian to precondition DFT's relaxation, 6 runs (16 atoms): 14 to 16 s each on 4 vCPUs (AMD EPYC), summing to 90 s.", "VASP, MS2 relaxation in a fixed cell for the elastic constants, 6 runs (16 atoms, 150 k-points, 3 steps): 79 s to 2.1 min each on 16 vCPUs, summing to 9.8 min.", "Together these used 2.7 vCPU-hours."]}}